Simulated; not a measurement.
{"formula": "K2NaIrF6", "space_group": "I4/m", "property": "relaxed structure and formation energy", "method": {"name": "r²SCAN", "program": "our DFT code", "known_error": "On oxides and halides in our tests, it missed measured formation enthalpies by 0.07 eV per atom and volumes by 1% on average. Its competing phases and elements may have used any of our builds. Put on one zero, their energies agreed within 0.13 meV per atom in nine of ten, but about one magnetic run in fifty ended in another state."}, "notes": ["The values with spin–orbit coupling rest on a further run, with no atom moved. All the others leave it out. In our tests on six compounds, our DFT code and VASP differed by 0.01 eV per atom on average in the coupling's effect on the formation energy.", "The hull is built from a list of measured and predicted phases of these elements, in the same method. Most of those were relaxed by a learned potential and then loosely by DFT, which in a few left the potential's cell as it was.", "In our tests the cohesive energies of 22 transition metals missed by 0.4 eV per atom on average, and a compound carries its elements' errors in proportion.", "A label such as F1 counts that element's sites, in the structure's order.", "The formation energy is relative to bcc K, bcc Na, fcc Ir and F₂ molecules.", "In our tests on compounds of Rh, Ir, Pd, Pt or Au with oxygen or a halogen, the gap in r²SCAN was typically 30 to 50% narrower than HSE06's, which may itself be too wide.", "With spin–orbit coupling a gap in r²SCAN is usually too narrow, so it needn't be nearer the real one than the gap without."], "values": {"formation_energy_eV_per_atom": -2.537, "energy_above_hull_meV_per_atom": 0, "cohesive_energy_eV_per_atom": 4.05, "band_gap_eV": 2.97, "gap_is_direct": true, "least_direct_gap_eV": 2.97, "density_g_per_cm3": 4.62, "volume_Å3_per_atom": 14.65, "magnetic_order": "none", "formation_energy_with_spin_orbit_eV_per_atom": -2.548, "band_gap_with_spin_orbit_eV": 2.67, "least_direct_gap_with_spin_orbit_eV": 2.67, "dimensions_of_bonding": 3, "is_polar": false, "nearest_neighbours_Å": {"Ir–F": 2.01, "Na–F": 2.2, "K–F": 2.75}, "neighbours": {"K": "12 F (4 at 2.75, 4 at 2.95 and 4 at 3.21 Å) [KF₁₂ cuboctahedron]", "Na": "6 F (4 at 2.20 and 2 at 2.21 Å) [NaF₆ octahedron]", "Ir": "6 F at 2.01 Å [IrF₆ octahedron]", "F1": "1 Ir at 2.01 Å, 1 Na at 2.21 Å and 4 K at 2.95 Å", "F2": "1 Ir at 2.01 Å, 1 Na at 2.20 Å and 4 K (2 at 2.75 and 2 at 3.21 Å)"}, "shortest_distances_of_other_pairs_Å": {"K–Na": 3.62, "K–Ir": 3.62}, "lowest_mixture_of_other_formulas": [{"formula": "K2IrF6", "space_group": "P-3m1", "share_of_atoms": 0.45, "formation_energy_eV_per_atom": -2.426, "structure_is_from": "the Materials Project"}, {"formula": "K3IrF6", "space_group": "P2_1/c", "share_of_atoms": 0.333, "formation_energy_eV_per_atom": -2.529, "structure_is_by_analogy": true}, {"formula": "NaF", "space_group": "Fm-3m", "share_of_atoms": 0.2, "formation_energy_eV_per_atom": -2.951, "structure_is_from": "the Materials Project"}, {"formula": "Ir", "share_of_atoms": 0.017}], "energy_above_that_mixture_meV_per_atom": -12}, "structure": {"cell": {"a": 5.887, "c": 8.456}, "sites": [["K", "4d", 0, 0.5, 0.25], ["Na", "2a", 0, 0, 0], ["Ir", "2b", 0, 0, 0.5], ["F", "4e", 0, 0, 0.2619], ["F", "8h", 0.2222, 0.3012, 0]], "relaxed_in": "r²SCAN", "before_relaxation": {"source": "a calculated one from the Open Quantum Materials Database", "space_group": "I4/m", "cell": {"a": 5.761, "c": 8.392}, "sites": [["K", "4d", 0, 0.5, 0.25], ["Na", "2a", 0, 0, 0], ["Ir", "2b", 0, 0, 0.5], ["F", "4e", 0, 0, 0.2592], ["F", "8h", 0.2062, 0.3114, 0]]}}, "notes_on_the_results": {"notes": ["DFT reaches this structure both by itself and after a learned potential has taken the relaxation's first steps. No distortion of lower symmetry was looked for, except any that an order of spins or orbitals brings, so the crystal may be unstable against one.", "Through its 6 F, Na shares corners with 6 Ir. Through its 6 F, Ir shares corners with 6 Na. That count leaves out K.", "Another structure of this formula, one from the Materials Project in space group Fm-3m, lies 2 meV per atom above the crystal, which counts as a tie, and has nearly the same volume.", "No moments survive from a start with parallel spins.", "The band gap is direct, at the zone-boundary point k = (0, 0, 1). The valence bands are as high at the zone-boundary point k = (0.5, 0.5, 0.5), to within 0.01 eV. Here k is in the reciprocal axes of the conventional cell."]}, "run_times": {"relaxation_and_ground_state": ["The learned potential PET-MAD, first guess at the structure, which DFT may not use (10 atoms): 12 s on 4 vCPUs (Intel Xeon).", "Our DFT code, r²SCAN single point, 4 runs (10 atoms): from 6 s (4×4×4 k-mesh) to 9 s (245 k-points) on 4 vCPUs (Intel Xeon), summing to 29 s.", "Our DFT code, r²SCAN relaxation, 2 runs (10 atoms, 4×4×4 k-mesh, 5 steps): 8 to 12 s each on 4 vCPUs (Intel Xeon).", "Our DFT code, r²SCAN single point with band energies, 3 runs (10 atoms, 4×4×4 k-mesh): from 7 s (bands at 11 k-points) to 12 s (bands at 77 k-points) on 4 vCPUs (Intel Xeon), summing to 28 s.", "Our DFT code, r²SCAN+SOC single point with band energies (10 atoms, 4×4×4 k-mesh, bands at 8 k-points): 15 s on 4 vCPUs (Intel Xeon).", "Our DFT code, r²SCAN+SOC single point with band energies (10 atoms, 4×4×4 k-mesh, with a search for the band edges over many further k-points): 7 s on 16 vCPUs (Intel Xeon).", "Together these used 8.8 vCPU-minutes."]}}